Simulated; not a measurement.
{"formula": "LuCuB5O10", "space_group": "Ibam", "property": "magnetic ground state among collinear orders", "method": {"name": "r²SCAN", "program": "dft", "known_error": "On insulators without a U in our tests, it told rightly whether a magnet has a net moment or is an antiferromagnet in 124 of 135, missed measured ordered moments by 0.4 μB on average, and gave an order to 9 of 22 that really have none. Its competing phases and elements may have used one too. Put on one zero, their energies agreed within 0.13 meV per atom in nine of ten, but about one magnetic run in fifty ended in another state."}, "notes": ["The moments are spins alone, and a site's is that within a sphere whose radius is about 0.4 of its atom's shortest bond.", "A label such as O2 counts that element's sites, in the structure's order."], "caution": "Some of these results are doubtful; see the notes after them.", "structure": {"cell": {"a": 6.175, "b": 8.477, "c": 12.595}, "sites": [["Lu", "4a", 0, 0, 0.25], ["Cu", "4c", 0, 0, 0], ["B", "4b", 0.5, 0, 0.25], ["B", "16k", 0.1175, 0.3078, 0.0993], ["O", "8j", 0.1486, 0.3747, 0], ["O", "16k", 0.064, 0.1553, 0.112], ["O", "16k", 0.151, 0.4052, 0.1863]], "relaxed_in": "r²SCAN", "starting_structure": "a measured one from the Crystallography Open Database"}, "values": {"magnetic_order": "ferromagnetic", "kind_of_order_is_decided_in_this_method": false, "net_moment_μB_per_formula_unit": 1.0, "magnetisation_T": 0.071, "site_moments_μB": {"Cu": 0.71, "O2": 0.05}, "list_of_orders": [{"order": "spins opposed in half of the Cu–Cu pairs at 5.24 Å, all at 6.17 Å and none at 6.30 Å", "energy_meV_per_magnetic_atom": -0.1}, {"order": "spins opposed in none of the Cu–Cu pairs at 5.24 Å, none at 6.17 Å and all at 6.30 Å", "energy_meV_per_magnetic_atom": -0.1}, {"order": "spins opposed in all of the Cu–Cu pairs at 5.24 Å, none at 6.17 Å and all at 6.30 Å", "energy_meV_per_magnetic_atom": 0.0}, {"order": "spins opposed in half of the Cu–Cu pairs at 5.24 Å, none at 6.17 Å and half at 6.30 Å", "energy_meV_per_magnetic_atom": 0.0}, {"order": "parallel spins", "energy_meV_per_magnetic_atom": 0}]}, "ground_state": {"method": "r²SCAN", "program": "dft", "energy_above_hull_meV_per_atom": 21}, "notes_on_the_results": {"notes": ["By their coarse meshes of k-points, the list's energies can be several meV off.", "The lowest orders that were compared lie within 1 meV per magnetic atom of each other, so in this method the crystal would order only below about 10 K, if at all, unless other pairs of spins couple more strongly.", "The crystal's relaxation began in space group Iba2 with 34 atoms in the primitive cell, and ended within 0.03 Å of the higher symmetry of space group Ibam.", "The magnetic order is undecided, since the lowest states are too close to rank with confidence. One of them has opposed spins and no net moment, and the values are for another.", "This is the lowest state found from nine collinear starts. The list's distances and energies, per Cu, are from rougher runs with fewer k-points, on the structure relaxed from parallel spins. With the two compared states relaxed and with the full k-points, the best other state lies within 0.1 meV per Cu of it. The gap depends on the order: in r²SCAN and on the same k-points, another state, with opposed spins and no net moment, has a gap that is 0.12 eV wider. The list leaves out further states, from 0.0 up.", "Without a U, the gap in r²SCAN of a compound with moments on an open d shell can be several times too narrow."]}}